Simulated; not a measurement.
{"formula": "Ni5ZnSb", "space_group": "P4/mmm", "property": "Bader charges", "method": {"name": "r²SCAN, with Bader's analysis of the density", "program": "our DFT code", "known_error": "In our tests on over 100 crystals, our DFT code's and VASP's mean charges of an element differed by 0.01 e in the median, and by about 0.3 e at most, in perchlorates, where our DFT code's match a calculation with all the electrons."}, "notes": ["A Bader charge is not an oxidation state: in a salt it's usually smaller, and in an alloy it also counts how the atoms share the space.", "Our own script averages the atoms' charges, and gives any maximum of the density on a bond between two like atoms of a non-metal or metalloid to those atoms.", "Electrons between the atoms, as in an electride, count as an atom's unless the density has a maximum there.", "The values leave out spin–orbit coupling."], "caution": "The crystal's structure or ground state is in some doubt; see the notes after the results.", "values": {"mean_charges_e": {"Ni": -0.11, "Zn": 0.31, "Sb": 0.23}, "mean_basin_volumes_Å3": {"Ni": 12.0, "Zn": 10.4, "Sb": 20.0}}, "structure": {"cell": {"a": 3.578, "c": 7.049}, "sites": [["Ni", "1a", 0, 0, 0], ["Ni", "4i", 0, 0.5, 0.2429], ["Zn", "1c", 0.5, 0.5, 0], ["Sb", "1b", 0, 0, 0.5]], "relaxed_in": "r²SCAN", "starting_structure": "a calculated one from the Alexandria database"}, "ground_state": {"method": "r²SCAN", "program": "our DFT code", "energy_above_hull_meV_per_atom": 69, "magnetic_order": "antiferromagnetic", "kind_of_order_is_decided_in_this_method": false}, "notes_on_the_results": {"notes": ["The remaining notes are on the crystal's structure and ground state.", "The magnetic order is undecided, since the lowest states are too close to rank with confidence. DFT often gives a metal weak moments that the real one lacks, so this one's may not be real."]}, "run_times": {"this_property": ["Our DFT code, r²SCAN single point with Bader charges (14 atoms, 484 k-points, spin-polarised): 27 s on 16 vCPUs (AMD EPYC)."]}}